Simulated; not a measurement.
{"formula": "SrCaMn2O6", "space_group": "Cmmm", "property": "refractive index and optical absorption", "method": {"name": "r²SCAN+U by independent particles, moved to HSE06's gap, without excitons, local fields, phonons or spin–orbit coupling", "program": "dft", "known_error": "We have no test on magnets, and in our tests on 54 other crystals with direct gaps over 1.2 eV, it missed the refractive index measured below the gap by 3% on average."}, "notes": ["The onsets share the error of HSE06's gap. In our tests on 44 magnetic insulators of 3d metals, HSE06 missed the measured gap, mostly an edge of absorption, by 0.7 eV on average, and was usually too wide.", "The remaining notes are on the crystal's structure and ground state.", "In our tests on oxides, the gap in r²SCAN with a U missed measured ones by 0.5 eV on average, and was about as often too wide as too narrow.", "r²SCAN+U can choose the wrong magnetic order, or give one to a crystal that really has none."], "caution": "Some of these results are doubtful; see the notes after them.", "values": {"refractive_index_at_long_wavelengths": 2.6, "electronic_permittivity": 6.77, "refractive_index_at_589_nm": 2.99, "refractive_index_at_589_nm_by_polarisation": {"along a": 2.93, "along b": 3.09, "along c": 2.94}, "birefringence_at_long_wavelengths": 0.062, "birefringence_at_589_nm": 0.164, "abbe_number": null, "onset_of_direct_absorption_at_1_per_μm_eV": 2.44, "onset_above_band_gap_eV": 0.4, "onset_of_direct_absorption_at_10_per_μm_eV": 2.56, "direct_absorption_at_589_nm_per_μm": 0, "efficiency_of_an_ideal_solar_cell_0.5_μm_thick_by_direct_absorption_percent": 11.8}, "structure": {"cell": {"a": 7.449, "b": 7.539, "c": 3.798}, "sites": [["Sr", "2a", 0, 0, 0], ["Ca", "2b", 0.5, 0, 0], ["Mn", "4f", 0.25, 0.25, 0.5], ["O", "4e", 0.25, 0.25, 0], ["O", "4h", 0.2869, 0, 0.5], ["O", "4j", 0, 0.2213, 0.5]], "relaxed_in": "r²SCAN+U (U = 1.7 eV on Mn)", "starting_structure": "a calculated one from the Materials Project"}, "ground_state": {"method": "r²SCAN+U", "program": "dft", "energy_above_hull_meV_per_atom": 50, "magnetic_order": "antiferromagnetic"}, "notes_on_the_results": {"notes": ["Every transition is moved up by 1.07 eV, which makes the least direct gap 2.04 eV, as in HSE06. That is also its band gap.", "The transition across r²SCAN+U's least direct gap is forbidden or nearly so: its Kane energy 2|p|²/m is under 0.01 eV. The first transition at that point whose mean Kane energy is 1 eV or more lies 0.48 eV higher.", "Direct absorption that is under 1 per μm, but can still matter in a thick piece, begins at the least direct gap of 2.04 eV.", "Some polarisation reaches 1 per μm at 2.40 eV, and at 2.51 eV all of them do, a spread of 0.11 eV. By axis, it is first reached at 2.47 eV along a, 2.40 eV along b and 2.51 eV along c.", "Up to 9 eV, the mean ε₂, smoothed by 0.1 eV, has peaks of 8.6 at 3.3 eV and 9.1 at 5.3 eV.", "The mean index rises by 0.8598 from 656 to 486 nm, for an Abbe number of 2.3, which doesn't count, since the crystal absorbs at or near those wavelengths.", "Sunlight (AM1.5G) offers 13.8 mA/cm² above the band gap of 2.04 eV, of which a film 500 nm thick on a mirror, with no reflection at its front, absorbs 7.4. With only the radiative loss of a perfect absorber with that gap, a film's efficiency would be 11.8%. That is as uncertain as the absorption near the edge.", "The shift exceeds the gap that it corrects, so the strength of the absorption near the edge is uncertain. Where that absorption is strong, the index is uncertain too, even at long wavelengths. In a magnet one shift for all transitions is crude, and those within an ion's own shell, which colour many such crystals, are missing.", "The remaining notes are on the crystal's structure and ground state.", "Another structure of this formula, one from the Materials Project in space group Pmc2_1, lies 9 meV per atom below the crystal."]}, "run_times": {"this_property": ["HSE06 single point (20 atoms, 32 k-points, spin-polarised): 18 s on 16 vCPUs (AMD EPYC).", "r²SCAN+U single point with independent-particle optics (20 atoms, 192 k-points, 48-point k-mesh for the optics, 177 bands, k·p interpolation between the k-points, spin-polarised): 71 s on 16 vCPUs (AMD EPYC).", "r²SCAN+U single point with independent-particle optics (20 atoms, 192 k-points, 1 k-point for the optics, 65 empty bands, spin-polarised): 19 s on 16 vCPUs (AMD EPYC).", "Together these used 29 vCPU-minutes."]}}